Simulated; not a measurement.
{"formula": "KHgCdCl5", "space_group": "C2/c", "property": "Bader charges", "method": {"name": "r²SCAN+rVV10, with Bader's analysis of the density", "program": "our DFT code", "known_error": "In our tests on over 100 crystals, our DFT code's and VASP's mean charges of an element differed by 0.01 e in the median, and by about 0.3 e at most, in perchlorates, where our DFT code's match a calculation with all the electrons."}, "notes": ["Sites are numbered by element in the order of the structure's list, and are given only where an element's atoms differ by 0.05 e or more.", "A Bader charge is not an oxidation state: in a salt it's usually smaller, and in an alloy it also counts how the atoms share the space.", "Our own script averages the atoms' charges, and gives any maximum of the density on a bond between two like atoms of a non-metal or metalloid to those atoms.", "The values leave out spin–orbit coupling.", "The remaining notes are on the crystal's structure and ground state.", "The gap of a halide in r²SCAN+rVV10 is typically 25 to 35% too narrow, by our tests."], "values": {"mean_charges_e": {"K": 0.88, "Hg": 0.89, "Cd": 1.23, "Cl": -0.6}, "charges_of_unlike_sites_e": {"Cl1": -0.65, "Cl2": -0.59, "Cl3": -0.59}, "mean_basin_volumes_Å3": {"K": 22.1, "Hg": 24.9, "Cd": 16.1, "Cl": 32.1}}, "structure": {"cell": {"a": 8.585, "b": 11.863, "c": 9.423, "beta": 110.59}, "sites": [["K", "4e", 0, 0.3462, 0.25], ["Hg", "4e", 0, 0.6795, 0.25], ["Cd", "4a", 0, 0, 0], ["Cl", "4e", 0, 0.0817, 0.25], ["Cl", "8f", 0.1236, 0.2014, 0.599], ["Cl", "8f", 0.185, 0.4409, 0.9628]], "relaxed_in": "r²SCAN+rVV10", "starting_structure": "a calculated one from the Alexandria database"}, "ground_state": {"method": "r²SCAN+rVV10", "program": "our DFT code", "energy_above_hull_meV_per_atom": 50, "magnetic_order": "none"}, "run_times": {"this_property": ["Our DFT code, r²SCAN+rVV10 single point with Bader charges (16 atoms, 100 k-points): 15 s on 16 vCPUs (Intel Xeon)."]}}